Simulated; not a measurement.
{"formula": "LaTmO3", "space_group": "Pnma", "property": "point defect", "of": {"defect": "Mn on Tm's site"}, "method": {"name": "HSE06 supercell at one k-point, with the atoms held where r²SCAN left them after a search in PBEsol, and corrected for its size", "program": "VASP 6.6.1, with our DFT code for the band gap and the permittivities, and pydefect 0.10.1 for the correction", "known_error": "Twelve levels of V to Ni in five semiconductors, none an oxide or halide, lay 0.2 eV too near the valence band on average and up to 0.75."}, "notes": ["Charges from +4 to −4 were calculated, in a supercell of 80 atoms whose images lie 11.7 Å apart. There, at one mean-value k-point, away from Γ, VASP relaxed 55 defect structures with PBEsol, and then, with r²SCAN, the best at each charge that the defect held. A relaxation stops, often at its first step in the second functional, once it is predicted to gain under 4 meV more in the first or 8 meV in the second, and that gain is counted. One that runs out of steps may have up to 50 meV left. The size correction (after Kumagai and Oba) uses a static permittivity of 27 to 38 by axis.", "Only the nearest neighbours are listed, so longer bonds may be left out.", "The remaining notes are on the crystal's structure and ground state.", "Tm is calculated as trivalent, with its 4f electrons held in the core, so their moment and levels are left out. Its PAW file is pslibrary's, regenerated with an added f projector that was set by agreement with VASP.", "Tm's empty 4f level may really lie below the conduction band, and narrow the gap.", "The gap in r²SCAN is usually too narrow, unless a real 4f level lies inside it."], "caution": "Some of these results are doubtful; see the notes after them.", "values": {"host_band_gap_eV": 6.45, "stable_charges": [1, 0, -1, -2], "further_charges_may_be_stable": true, "transition_levels": [{"charges": "+1/0", "above_valence_band_eV": 2.05, "below_conduction_band_eV": 4.4}, {"charges": "0/-1", "above_valence_band_eV": 2.71, "below_conduction_band_eV": 3.74}, {"charges": "-1/-2", "above_valence_band_eV": 6.42, "below_conduction_band_eV": 0.03}]}, "structure": {"cell": {"a": 6.017, "b": 8.394, "c": 5.828}, "sites": [["La", "4c", 0.0487, 0.25, 0.4854], ["Tm", "4a", 0, 0, 0], ["O", "4c", 0.4485, 0.25, 0.6212], ["O", "8d", 0.196, 0.5645, 0.6944]], "relaxed_in": "r²SCAN", "starting_structure": "a calculated one from the Materials Project"}, "ground_state": {"method": "r²SCAN", "program": "our DFT code", "energy_above_hull_meV_per_atom": 0, "magnetic_order_without_4f_moments": "none"}, "notes_on_the_results": {"notes": ["VASP then ran HSE06 on eight of the defect's structures and on the perfect cell, with the atoms held. Those are the states that were stable in r²SCAN or might become so, with any other spin that lay lowest in PBEsol but that neither of the two could hold, and the hybrid hasn't tested any other charge. The valence-band top is the perfect cell's highest level, moved by r²SCAN's step from its k-point to the true top, and the gap of 6.4 eV is HSE06's by our DFT code. The 4f electrons of Tm are held in the core, so any band edge, level or trapping that they would bring is left out.", "The study in r²SCAN has these doubts. At a charge of +4, but for the move of the valence-band top to HSE06's, holes are bound hardly more deeply than in the perfect crystal, if at all, and may lie on the host. So that charge isn't counted. Whether a charge more positive than +2 is stable isn't known, since that turns on an energy that this method can't give. Whether a charge more negative than +2 is stable isn't known, since that turns on an energy that this method can't give. The hybrid ran only on its structures, so a level beside a charge of +4 isn't settled here either.", "As the Fermi level rises through the gap, the defect's charge goes from +1 to 0, then −1, then −2. (+1/0) lies 2.05 eV above the valence-band top and 4.40 eV below the conduction-band bottom. (0/−1) lies 2.71 eV above the valence-band top and 3.74 eV below the conduction-band bottom. (−1/−2) lies 6.42 eV above the valence-band top and 0.03 eV below the conduction-band bottom.", "Counting from the valence-band top, the study from r²SCAN's energies, in the same gap, has (+4/+1) unsettled at 0.22 eV; (+1/0) at 2.69 eV; (0/−1) at 3.11 eV; (−1/−2) at 5.97 eV; (−2/−4) at 6.31 eV. Not all of that study's levels are settled.", "At a charge of +1, with three unpaired electrons and 94% of the atoms' spin on one Mn, it has 6 O at 1.97 to 2.00 Å, where Tm had 6 O at 2.20 to 2.24 Å. At a charge of 0, with four unpaired electrons and 96% of the atoms' spin on one Mn, it has 6 O at 1.98 to 2.26 Å, where Tm had 6 O at 2.20 to 2.24 Å. At a charge of −1, with five unpaired electrons and 95% of the atoms' spin on one Mn, it has 6 O at 2.19 to 2.26 Å, where Tm had 6 O at 2.20 to 2.24 Å. At a charge of −2, with four unpaired electrons and 88% of the atoms' spin on one Mn, it has 6 O at 2.22 to 2.29 Å, where Tm had 6 O at 2.20 to 2.24 Å.", "At a charge of +4 the run of a structure that isn't among the stable ones in r²SCAN didn't finish soundly, and is left out.", "At a charge of −3 at least one starting structure didn't settle, or rearranged the whole cell, and is left out. Where Mn has a partly filled d or f shell, its levels are less sure, since its structures and spins come from semilocal functionals, and a hybrid too can misplace such a shell. At a charge of +4 a state with two unpaired electrons lay lowest in PBEsol, but had some of its charge in a band. So the one that was kept, with no unpaired electrons, may be an excited state, and that charge more stable than it seems. Much of the conduction-band bottom lies on La, whose 4f levels r²SCAN misplaces, so the defect's levels are less sure than usual. That near the conduction-band bottom, and at so high a charge, (−1/−2) may not lie in the gap at all, given the error of the correction for the cell's size.", "HSE06 often makes so wide a gap too narrow, by a few tenths of an eV or, in the widest, by over 2 eV, so levels may lie further from one edge or both than is given, and one just inside the true gap may be missed.", "The remaining notes are on the crystal's structure and ground state.", "Learned potentials relaxed some other structures of this formula and put them higher, and DFT didn't calculate them, so one may still be lower."]}, "run_times": {"this_property": ["Our DFT code, r²SCAN single point (20 atoms, 36 k-points): 16 s on 4 vCPUs (Intel Xeon Platinum 8259CL).", "Our DFT code, HSE06 single point with band energies (20 atoms, 24 k-points, bands at 2 k-points): 2.2 min on 16 vCPUs (Intel Xeon).", "Our DFT code, r²SCAN single point with band energies (20 atoms, 64 k-points, bands at 4 k-points): 24 s on 4 vCPUs (Intel Xeon 6975P-C).", "Our DFT code, r²SCAN DFPT Γ-point phonons, permittivity and Born charges with their ground state (20 atoms, 36 k-points, 144-point k-mesh for the field's response in a reduced basis): 3.9 min on 16 vCPUs (AMD EPYC).", "pydefect, finite-size charge corrections, 74 runs: 2 to 5 s each on 4 vCPUs, summing to 3.0 min.", "Its runs, timed or not, include those on the perfect crystal, and the semilocal search for the defect's structures."]}}